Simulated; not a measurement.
{"formula": "Ca2Pt4Ge3Sb", "space_group": "P-4m2", "property": "Bader charges", "method": {"name": "r²SCAN, with Bader's analysis of the density", "program": "our DFT code", "known_error": "In our tests on over 100 crystals, our DFT code's and VASP's mean charges of an element differed by 0.01 e in the median, and by about 0.3 e at most, in perchlorates, where our DFT code's match a calculation with all the electrons."}, "notes": ["Sites are numbered by element in the order of the structure's list, and are given only where an element's atoms differ by 0.05 e or more.", "A Bader charge is not an oxidation state: in a salt it's usually smaller, and in an alloy it also counts how the atoms share the space.", "Our own script averages the atoms' charges, and gives any maximum of the density on a bond between two like atoms of a non-metal or metalloid to those atoms.", "Electrons between the atoms, as in an electride, count as an atom's unless the density has a maximum there.", "The values leave out spin–orbit coupling."], "values": {"mean_charges_e": {"Ca": 1.47, "Pt": -1.09, "Ge": 0.33, "Sb": 0.42}, "charges_of_unlike_sites_e": {"Pt1": -0.91, "Pt2": -0.91, "Pt3": -1.27, "Ge1": 0.26, "Ge2": 0.37}, "mean_basin_volumes_Å3": {"Ca": 13.9, "Pt": 24.7, "Ge": 16.6, "Sb": 21.2}}, "structure": {"cell": {"a": 4.388, "c": 10.268}, "sites": [["Ca", "2g", 0, 0.5, 0.2405], ["Pt", "1a", 0, 0, 0], ["Pt", "1b", 0.5, 0.5, 0], ["Pt", "2g", 0, 0.5, 0.6404], ["Ge", "1c", 0.5, 0.5, 0.5], ["Ge", "2g", 0, 0.5, 0.8778], ["Sb", "1d", 0, 0, 0.5]], "relaxed_in": "r²SCAN", "starting_structure": "a calculated one from the Alexandria database"}, "ground_state": {"method": "r²SCAN", "program": "our DFT code", "energy_above_hull_meV_per_atom": 60, "magnetic_order": "none"}, "run_times": {"this_property": ["Our DFT code, r²SCAN single point with Bader charges (10 atoms, 432 k-points): 66 s on 4 vCPUs (Intel Xeon)."]}}